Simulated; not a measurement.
{"formula": "Gd2Mo3O12", "space_group": "P-42_1m", "property": "Bader charges", "method": {"name": "r²SCAN, with Bader's analysis of the density", "program": "our DFT code", "known_error": "In our tests on over 100 crystals, our DFT code's and VASP's mean charges of an element differed by 0.01 e in the median, and by about 0.3 e at most, in perchlorates, where our DFT code's match a calculation with all the electrons."}, "notes": ["Sites are numbered by element in the order of the structure's list, and are given only where an element's atoms differ by 0.05 e or more.", "A Bader charge is not an oxidation state: in a salt it's usually smaller, and in an alloy it also counts how the atoms share the space.", "Our own script averages the atoms' charges, and gives any maximum of the density on a bond between two like atoms of a non-metal or metalloid to those atoms.", "The remaining notes are on the crystal's structure and ground state.", "A real form can lie above another if it is made at high pressure or temperature. DFT can also misrank two forms, as r²SCAN puts rutile above anatase, and hcp Co above bcc.", "In a wide-gap oxide of Ti, V, Nb, Ta, Mo or W, the gap in r²SCAN is typically 0 to 15% below the measured edge of absorption, by our tests.", "r²SCAN can choose the wrong magnetic order, or give one to a crystal that really has none."], "caution": "The crystal's structure or ground state is in some doubt; see the notes after the results.", "structure": {"cell": {"a": 7.436, "c": 10.67}, "sites": [["Gd", "4e", 0.1874, 0.6874, 0.2616], ["Mo", "2a", 0, 0, 0], ["Mo", "4e", 0.2075, 0.7075, 0.6445], ["O", "4e", 0.1952, 0.6952, 0.4807], ["O", "4e", 0.3725, 0.8725, 0.6899], ["O", "8f", 0.0021, 0.2255, 0.7038], ["O", "8f", 0.0404, 0.8113, 0.0958]], "relaxed_in": "r²SCAN", "starting_structure": "a calculated one from the Materials Project"}, "values": {"mean_charges_e": {"Gd": 2.3, "Mo": 2.75, "O": -1.07}, "charges_of_unlike_sites_e": {"O1": -1.05, "O2": -1.14, "O3": -1.05, "O4": -1.06}, "mean_basin_volumes_Å3": {"Gd": 14.9, "Mo": 11.5, "O": 17.8}}, "ground_state": {"method": "r²SCAN", "program": "our DFT code", "energy_above_hull_meV_per_atom": 10, "magnetic_order": "antiferromagnetic", "kind_of_order_is_decided_in_this_method": false}, "notes_on_the_results": {"notes": ["The basins leave out 6% of the cell, where the density is under 0.001 electrons per bohr³.", "The remaining notes are on the crystal's structure and ground state.", "The crystal lies 10 meV per atom above another structure of this formula, a measured one (COD 4002087) in space group C2/c.", "The magnetic order is undecided, since the lowest states are too close to rank with confidence."]}, "run_times": {"this_property": ["Our DFT code, r²SCAN single point with Bader charges (34 atoms, 64 k-points, spin-polarised): 84 s on 16 vCPUs (AMD EPYC)."]}}